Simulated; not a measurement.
{"formula": "TlCd(NO2)3", "space_group": "R3", "property": "orbital make-up of the electronic states", "method": {"name": "r²SCAN, with Löwdin's projections of the states", "program": "our DFT code", "known_error": "In our tests on 61 crystals, our DFT code and VASP agreed within 0.05 eV on a centre and 1 point on a share nine times in ten, but another choice of orbitals often changes a share by 10 to 60% of itself, and typically moves a centre by 0.1 eV, or by 0.3 for an early metal's d and 0.7 for a metal's p."}, "notes": ["Our DFT code projects the states on free atoms' orbitals, made orthogonal by Löwdin's method, and our own script averages over energy, so counts and shares are approximate.", "A shell's centre is the mean energy of the middle 80% of its filled states, over all its element's atoms, and its marks are the means around their 10% and 90% points. Its count includes its share of the bonds, so a formally empty shell has one too.", "What a shell has below the lowest energy that is counted, as in the 2s bands of N, O and F, is left out, so its count can be short.", "In our tests against measurement (in arXiv:1505.05245 and arXiv:2007.11150), r²SCAN put the d states of Zn and Cd 1.6 to 3.2 eV too high.", "Energies are from the valence-band top, and states are counted down to −12 eV, or −17 for Tl 6s and Cd 4d. A shell may have gaps between its marks, so its centre is a mean and needn't be a level. Weight in a distant band can pull a mark far out, and the centre too.", "The shares of the highest filled and the lowest empty state are means over any states that are degenerate with them. Those within 0.3 eV can differ, since a flatter band nearby can outweigh that state.", "The rest of the states lies in shells that aren't named, such as most elements' outer s, or in no orbital, as between the atoms. Most metals' empty p shells aren't projected on, so their neighbours' counts and shares take in part of that weight.", "These states are calculated without spin–orbit coupling, which would split Tl 6p.", "The remaining notes are on the crystal's structure and ground state.", "The gap of an oxide of Zn, Cd, In or tetravalent Sn in r²SCAN is often half the real one.", "With spin–orbit coupling a gap in r²SCAN is usually too narrow, so it needn't be nearer the real one than the gap without."], "caution": "The crystal's structure or ground state is in some doubt; see the notes after the results.", "values": {"filled_shells": {"Tl 6s": {"electrons_per_atom": 2.0, "centre_eV": -3.23, "lower_mark_eV": -5.3, "upper_mark_eV": -1.4}, "Tl 6p": {"electrons_per_atom": 0.5, "centre_eV": -5.16, "lower_mark_eV": -9.7, "upper_mark_eV": -1.7}, "Cd 4d": {"electrons_per_atom": 10.0, "centre_eV": -6.88, "lower_mark_eV": -8.0, "upper_mark_eV": -5.9}, "N 2p": {"electrons_per_atom": 2.6, "centre_eV": -6.68, "lower_mark_eV": -8.6, "upper_mark_eV": -1.5}, "O 2p": {"electrons_per_atom": 4.5, "centre_eV": -4.29, "lower_mark_eV": -9.0, "upper_mark_eV": -1.1}}, "shares_within_0.3_eV_of_the_valence_band_top_percent": {"O 2p": 59, "N 2p": 21, "Cd 4d": 3, "the rest": 16}, "shares_within_0.3_eV_of_the_conduction_band_bottom_percent": {"N 2p": 47, "O 2p": 41, "Tl 6p": 8, "the rest": 3}, "shares_of_the_highest_filled_state_percent": {"O 2p": 59, "N 2p": 21, "Cd 4d": 4, "the rest": 16}, "shares_of_the_lowest_empty_state_percent": {"N 2p": 46, "O 2p": 37, "Tl 6p": 14, "the rest": 2}}, "structure": {"cell": {"a": 7.615, "c": 9.151}, "sites": [["Tl", "3a", 0, 0, 0], ["Cd", "3a", 0, 0, 0.4758], ["N", "9b", 0.1699, 0.7814, 0.32], ["O", "9b", 0.0013, 0.7671, 0.2945], ["O", "9b", 0.1119, 0.3764, 0.4265]], "relaxed_in": "r²SCAN", "starting_structure": "a calculated one from the Materials Project"}, "ground_state": {"method": "r²SCAN", "program": "our DFT code", "energy_above_hull_meV_per_atom": 106, "magnetic_order": "none"}, "notes_on_the_results": {"notes": ["The remaining notes are on the crystal's structure and ground state.", "Learned potentials relaxed some other structures of this formula and put them higher, and DFT didn't calculate them, so one may still be lower."]}, "run_times": {"this_property": ["Our DFT code, r²SCAN single point with density of states (11 atoms, 5×5×5 k-mesh, 11×11×11 k-mesh for the density of states): 19 s on 16 vCPUs (AMD EPYC)."]}}